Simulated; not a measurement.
{"formula": "Ra2PBr", "space_group": "R-3m", "property": "refractive index and optical absorption", "method": {"name": "r²SCAN+rVV10 by independent particles, moved to HSE06's gap, without excitons, local fields, phonons or spin–orbit coupling", "program": "dft", "known_error": "In our tests on 54 crystals with direct gaps over 1.2 eV, it missed the refractive index measured below the gap by 3% on average, while Abbe numbers were about a quarter too high, and absorption near the edge was often only half the measured."}, "notes": ["The onsets share the error of HSE06's gap. In our tests on 150 semiconductors to which it gave 1 to 4 eV, HSE06 missed the measured gap by 0.3 eV on average, and was up to about 1 eV too narrow in ionic ones.", "Coordinates of k are in the reciprocal axes of the conventional cell.", "The remaining notes are on the crystal's structure and ground state.", "Nearly all the compounds of Ra from which the hull is built are copies of like elements' compounds, so a missing competing phase is likelier than usual.", "The gap in r²SCAN+rVV10 is typically 20 to 30% too narrow, by our tests.", "With spin–orbit coupling a gap in r²SCAN+rVV10 is usually too narrow, so it needn't be nearer the real one than the gap without."], "caution": "Some of these results are doubtful; see the notes after them.", "structure": {"cell": {"a": 4.816, "c": 24.081}, "sites": [["Ra", "6c", 0, 0, 0.2615], ["P", "3a", 0, 0, 0], ["Br", "3b", 0, 0, 0.5]], "relaxed_in": "r²SCAN+rVV10", "starting_structure": "a guess, made by putting other elements into another crystal's structure, with its cell estimated from like compounds, by learned potentials and a fit to DFT's volumes"}, "values": {"refractive_index_at_long_wavelengths": 2.29, "electronic_permittivity": 5.25, "refractive_index_at_589_nm": 2.65, "refractive_index_at_589_nm_by_polarisation": {"across c": 2.69, "along c": 2.57}, "birefringence_at_long_wavelengths": 0.025, "birefringence_at_589_nm": 0.122, "abbe_number": null, "onset_of_direct_absorption_at_1_per_μm_eV": 1.95, "onset_above_band_gap_eV": 0.02, "onset_of_direct_absorption_at_10_per_μm_eV": 2.65, "direct_absorption_at_589_nm_per_μm": 3.8, "efficiency_of_an_ideal_solar_cell_0.5_μm_thick_by_direct_absorption_percent": 23.4}, "ground_state": {"method": "r²SCAN+rVV10", "program": "dft", "energy_above_hull_meV_per_atom": 0, "magnetic_order": "none"}, "notes_on_the_results": {"notes": ["Every transition is moved up by 0.49 eV, which makes the least direct gap 1.93 eV, as in HSE06. That is also its band gap.", "The transition across r²SCAN+rVV10's least direct gap, at the zone-boundary point k = (0, 0.5, 1), is weak: its Kane energy 2|p|²/m is 0.50 eV, as a mean over polarisations (0.57 across c and 0.37 along c). That is summed over the 2 transitions within about 0.03 eV of the lowest. The first transition at that point whose mean Kane energy is 1 eV or more lies 2.91 eV higher.", "The polarisations' onsets lie close together: their spread, from where one reaches 1 per μm to where all do, is 0.01 eV.", "Up to 9 eV, the mean ε₂, smoothed by 0.1 eV, has peaks of 3.5 at 3.0 eV, 5.2 at 3.9 eV, 4.8 at 4.7 eV and 5.4 at 5.9 eV.", "Light of 589 nm lies above the direct gap, so the index there is the real part of a complex one, which we haven't tested and which can change fast with the wavelength. The mean index rises by 0.0942 from 656 to 486 nm, for an Abbe number of 17.5, which doesn't count, since the crystal absorbs at or near those wavelengths.", "Sunlight (AM1.5G) offers 16.2 mA/cm² above the band gap of 1.93 eV, of which a film 500 nm thick on a mirror, with no reflection at its front, absorbs 15.6. With only the radiative loss of a perfect absorber with that gap, a film's efficiency would be 23.4%.", "Spin–orbit coupling, which is left out, narrows the least direct gap by 0.14 eV, and may move the onsets by as much."]}, "run_times": {"this_property": ["HSE06 single point with band energies (4 atoms, 108 k-points, bands at 2 k-points): 14 s on 16 vCPUs (Intel Xeon).", "r²SCAN+rVV10 single point with independent-particle optics, 2 runs (4 atoms, 108 k-points): 20 s (1 k-point for the optics, 18 empty bands) and 2.4 min (38 empty bands, k·p interpolation between the k-points) on 4 vCPUs (Intel Xeon).", "Together these used 15 vCPU-minutes."]}}